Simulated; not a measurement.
{"property": "core-level binding energies and their shifts (XPS)", "surface": "bare Cu(111)", "species": "SO2 (sulfur dioxide), adsorbed whole. Its S is bonded to 1 Cu of the surface; 1 of its O is bonded to 1 Cu of the surface; 1 of its O is bonded to 2 Cu of the surface.", "structure_from": "r²SCAN+rVV10 in our DFT code relaxed it, after a search with a learned potential. It's the lowest structure found in which the adsorbate stays whole, and its reactions, which may lead lower, weren't searched for. In that functional it lies at -1.13 eV from the clean slab and the free adsorbate.", "series": ["Core levels after adsorption of SO2 on the close-packed faces of bare metals, changing the metal", "Core levels after adsorption of SO2 on the metals, nitrides and oxides that meet in selective deposition, changing the surface"], "slab": "The slab was cut from the bulk crystal, with 4 atomic layers. The lowest 2 are held at the bulk's places. Here its cell has 64 Cu, 2 O and S in all, on 0.88 nm², which makes 1.14 of the added species per nm².", "definition": "A binding energy is the energy that takes one electron out of that atom's core shell, with the other electrons relaxed and the nuclei held, as in the main line of an X-ray photoelectron spectrum (XPS). It counts from the Fermi level. For a shift from a gas, the clean face's work function is added. A shift is this line less the other, so that a positive one is a higher binding energy. Its initial-state part is the change in the depth of the shell's Kohn–Sham level without a hole, and its final-state part is the rest, which is negative where the hole is better screened. Satellites, multiplets and vibrations are left out.", "method": "Plane-wave PAW DFT in VASP 6.6.1, in r²SCAN, RPBE and PBEsol, all on that one structure, with a cutoff of 450 eV, real-space projectors, Gaussian smearing of 0.15 eV, a shifted 4×4 mesh, and the Coulomb kernel cut off across the vacuum. The PAW files are Cu, O and S_GW. Each energy is the difference of two self-consistent total energies, with and without the hole (ΔSCF). The hole is spherical and has no spin, and the rest of the core is frozen. The runs have no spin. The electron goes to the Fermi level. Our own classical correction, for a charge and its mirror image with the calculated dipole, takes out the repulsion of the hole's periodic images. Charges are Bader's, from critic2, and count the hole's own. They're only a rough guide to a shift, since a hole makes its atom's basin swell, and the border between two atoms of one element moves easily. So a species' gain of Bader electrons overstates what the hole draws from the slab, most of all where its atom is bonded to the surface. A bond here is a distance within about 0.4 Å of the sum of two covalent radii.", "scale": "The calculation gives only differences, so each functional is made to match one measured line of each element, which no shift depends on: S 2p3/2 at 170.2 eV in H2S gas (as given by Jolly, 1980); O 1s at 539.9 eV in H2O gas (as given by Ozaki et al., 2016); Cu 2p3/2 at 932.7 eV from the Fermi level in copper (as given by the X-Ray Data Booklet).", "known_errors": "Our lab check was on faces of metals, clean and with atoms or small molecules. r²SCAN missed 19 measured shifts of the substrate's own top atoms by 0.07 eV on average, or 20% of their mean size (RPBE by 0.06 eV and PBEsol by 0.06 eV), and by 0.1 at most, and had the right sign in 15 of the 15 of 0.2 eV or more. It missed 34 binding energies by 0.20 eV on average, or 0.05% (RPBE by 0.26 eV and PBEsol by 0.27 eV), and by 0.7 at most. In a change of those from one species or surface to another it missed by 0.29 eV, or 23% of the changes' mean size. That met our own marks. On the molecules by which we chose the PAW files, r²SCAN's shifts differed on average from those of all-electron PySCF, whose whole core relaxes, by 0.29 eV for S (6%; 6 molecules; 0.05 eV in the final-state part alone), 0.03 eV for O (2%; 8 molecules; 0.05 eV in the final-state part alone) and 0.09 eV for Cu (16%; 3 molecules; 0.10 eV in the final-state part alone). In tests on Al, Cu or Ru, a line moved by 0.02 eV on average and 0.07 at most with the holes twice as far apart, at the same coverage (6 holes, in PBEsol); by 0.01 eV on average and 0.02 at most with a finer k-mesh (6 holes, in PBEsol); by 0.04 eV on average and 0.14 at most with a cutoff of 600 eV and exact projectors (6 holes, in r²SCAN). At the top of a tall species the holes' distance moved one by 0.11 eV. No thicker slab of a metal was tested. No shift of a surface species from a free molecule was checked against measurements, and such a one also has the error of the face's vacuum level. The lines are for this coverage, and include the field of the species in the other cells. In three PBEsol tests outside metals, a quarter of the coverage moved a line by 0.14 to 0.37 eV, or 14 to 27% of the species' change to the vacuum level. A line also depends on its structure: bonds 0.02 Å shorter moved one molecule's Hf 4f by 0.22 eV.", "substrate": {"about": "Its own lines are of a hole in a supercell of 64 atoms of the bulk crystal, at the slab's calculated lattice. The scales' crystals have lattices of their own, so even a pure metal's line can differ a little from the one that sets its scale.", "binding_energy_eV": {"Cu 2p3/2": {"r²SCAN": 932.8, "RPBE": 932.81, "PBEsol": 932.81}}, "clean_face's_work_function_eV": {"r²SCAN": 4.85, "RPBE": 4.61, "PBEsol": 4.92}, "work_function_with_the_species_in_r²SCAN_eV": 5.06}, "lines": [{"line": "S 2p3/2", "atom": "S1", "which_is": "S in SO2, bonded to 2 O, and to Cu of the surface", "atoms_like_it_with_itself": 1, "bond_lengths_ang": {"O": [1.53, 1.57], "surface Cu": [2.25]}, "height_over_the_clean_face's_outermost_heavy_atom_ang": 2.1, "binding_energy_eV": {"r²SCAN": 164.0, "RPBE": 164.0, "PBEsol": 164.04}, "shifts": [{"from": "free SO2's S bonded to 2 O", "eV": {"r²SCAN": -5.9, "RPBE": -5.83, "PBEsol": -5.56}, "initial-state_part_in_r²SCAN_eV": -1.13, "final-state_part_in_r²SCAN_eV": -4.77}], "in_r²SCAN": {"bader_charge_without_and_with_the_hole_e": [1.59, 1.11], "species'_gain_of_bader_electrons_with_the_hole": 0.87, "correction_for_the_hole's_images_already_included_eV": 0.0}}, {"line": "O 1s", "atom": "O2", "which_is": "O in SO2, bonded to S, and to 2 Cu of the surface", "atoms_like_it_with_itself": 1, "bond_lengths_ang": {"S": [1.57], "surface Cu": [2.04, 2.33]}, "height_over_the_clean_face's_outermost_heavy_atom_ang": 1.8, "binding_energy_eV": {"r²SCAN": 530.28, "RPBE": 530.32, "PBEsol": 530.5}, "shifts": [{"from": "free SO2's O bonded to S", "eV": {"r²SCAN": -4.74, "RPBE": -4.81, "PBEsol": -4.51}, "initial-state_part_in_r²SCAN_eV": -0.54, "final-state_part_in_r²SCAN_eV": -4.2}], "in_r²SCAN": {"bader_charge_without_and_with_the_hole_e": [-1.2, -0.78], "species'_gain_of_bader_electrons_with_the_hole": 0.74, "correction_for_the_hole's_images_already_included_eV": 0.0}}, {"line": "O 1s", "atom": "O3", "which_is": "O in SO2, bonded to S, and to Cu of the surface", "atoms_like_it_with_itself": 1, "bond_lengths_ang": {"S": [1.53], "surface Cu": [2.02]}, "height_over_the_clean_face's_outermost_heavy_atom_ang": 2.0, "binding_energy_eV": {"r²SCAN": 530.15, "RPBE": 530.2, "PBEsol": 530.37}, "shifts": [{"from": "free SO2's O bonded to S", "eV": {"r²SCAN": -4.87, "RPBE": -4.93, "PBEsol": -4.65}, "initial-state_part_in_r²SCAN_eV": -0.8, "final-state_part_in_r²SCAN_eV": -4.07}], "in_r²SCAN": {"bader_charge_without_and_with_the_hole_e": [-1.21, -0.78], "species'_gain_of_bader_electrons_with_the_hole": 0.74, "correction_for_the_hole's_images_already_included_eV": -0.01}}, {"line": "Cu 2p3/2", "atom": "Cu4", "which_is": "surface Cu bonded to 9 Cu, and to O of the species", "atoms_like_it_with_itself": 3, "bond_lengths_ang": {"Cu": "2.45 to 2.74", "species O": [2.04]}, "height_over_the_clean_face's_outermost_heavy_atom_ang": 0.0, "binding_energy_eV": {"r²SCAN": 932.49, "RPBE": 932.49, "PBEsol": 932.51}, "shifts": [{"from": "the substrate's own line", "eV": {"r²SCAN": -0.32, "RPBE": -0.32, "PBEsol": -0.3}, "initial-state_part_in_r²SCAN_eV": -0.34, "final-state_part_in_r²SCAN_eV": 0.02}], "in_r²SCAN": {"bader_charge_without_and_with_the_hole_e": [0.18, 0.68], "range_of_the_like_atoms'_initial-state_shifts_from_this_one_eV": [-0.17, 0.06], "correction_for_the_hole's_images_already_included_eV": 0.0}}, {"line": "Cu 2p3/2", "atom": "Cu5", "which_is": "surface Cu bonded to 9 Cu, and to S of the species", "atoms_like_it_with_itself": 1, "bond_lengths_ang": {"Cu": "2.43 to 2.74", "species S": [2.25]}, "height_over_the_clean_face's_outermost_heavy_atom_ang": 0.0, "binding_energy_eV": {"r²SCAN": 932.98, "RPBE": 932.99, "PBEsol": 933.0}, "shifts": [{"from": "the substrate's own line", "eV": {"r²SCAN": 0.18, "RPBE": 0.18, "PBEsol": 0.19}, "initial-state_part_in_r²SCAN_eV": 0.35, "final-state_part_in_r²SCAN_eV": -0.17}], "in_r²SCAN": {"bader_charge_without_and_with_the_hole_e": [0.04, 0.53], "correction_for_the_hole's_images_already_included_eV": 0.0}}], "agreement_of_the_functionals": {"shifts_whose_sign_they_agree_on": 5, "shifts_whose_sign_they_disagree_on": 0, "their_mean_span": "0.19 eV, or 6% of the shifts' mean size"}, "clean_face's_top_atoms'_binding_energies_in_r²SCAN_eV": ["Cu bonded to 9 Cu, 0.0 Å deep: 932.48", "Cu bonded to 12 Cu, 2.0 Å deep: 932.77"], "structure": {"about": "In Å, with z along the outward normal. The atoms with lines are numbered, and the rest of the species and the slab's nearest atoms follow.", "cell_ang": [[10.07, 0.0, 0.0], [-5.035, 8.721, 0.0], [0.0, 0.0, 19.0]], "atoms": ["S1 0.00 0.00 0.00", "O2 -1.40 -0.60 -0.34", "O3 1.04 -1.12 -0.07", "Cu4 -1.19 -1.61 -2.10", "Cu5 0.20 0.75 -2.11", "Cu 1.42 -1.57 -2.00", "Cu -2.38 0.64 -2.05", "Cu 1.42 2.85 -2.12", "Cu -1.11 -2.98 -4.13", "Cu 1.41 1.36 -4.15", "Cu -2.40 -3.75 -2.13", "Cu -2.36 -0.81 -4.13", "Cu -1.11 1.35 -4.13", "Cu -1.12 2.85 -2.13", "Cu 2.70 0.67 -2.14", "Cu -3.69 -1.56 -2.14", "Cu 0.15 -0.81 -4.09", "Cu 0.14 -3.75 -2.12", "Cu 0.15 3.54 -4.15", "Cu -3.62 -3.00 -4.15", "Cu -7.43 -0.82 -4.11", "Cu -8.66 -2.97 -4.12", "Cu -6.15 -1.54 -2.12"]}, "run_times": ["the ground state of a slab in VASP, in PBEsol and then RPBE and then r²SCAN (67 atoms): 1,397 s on 16 vCPUs (Intel Xeon).", "a core hole of a slab in VASP, in PBEsol and then RPBE and then r²SCAN, 5 runs (67 atoms): 1,408 to 2,308 s each on 16 vCPUs (AMD EPYC, Intel Xeon)."]}